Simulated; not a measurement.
{"fragment": "Hf(NH3)Br2", "formula": "HfH3NBr2", "face": "HfN(100)", "about": "Part of a network of reactions for the thermal atomic layer deposition of HfN on itself. The slab was cut from the crystal at rev-vdW-DF2's lattice (a = 4.529 Å), and is 6.9 Å thick, with its lowest 50% of atoms held and Hf and N outermost. In rev-vdW-DF2 it had the lowest surface energy of 6 endings with the film's own formula, of 6 low-index faces that aren't polar, each in its smallest cell. In rev-vdW-DF2's tests of this slab with Cl, CO and an adatom, a finer k-mesh than the energies' moved an energy of adsorption by up to 0.02 eV (1.1%), a wider cell (where the site was the same) by 0.01 eV (0.6%), and more held layers by 0.07 eV (3.0%), where the percentages are of those energies' mean size. Its low work function can bring the program's warning of density in the vacuum, but 7.5 Å more vacuum moved the energies of NH₃, NH₂ and Br by at most 0.001 eV (0.1% of their binding). Vibrations are taken on a rigid slab, so by the reduced mass the stretch of a bond to one of its N, other than H's, can be a quarter or more too low.", "method": "Plane-wave PAW DFT. rev-vdW-DF2 made the structures and vibrations, from starts that learned potentials proposed, and r²SCAN+rVV10, optB88-vdW and RPBE are single points on those structures. optB88-vdW is close kin to rev-vdW-DF2, so their agreement shows little, and RPBE has no dispersion, so it binds large fragments too weakly. A star marks what is adsorbed. Each fragment is alone in its cell on a clean face, where a film that grows is crowded and rough. Energies are electronic, with no zero-point energy unless they say so. The slab is Hf40N40, with its lowest 40 atoms held, in a cell of 1.03 nm² by 25 Å, with a dipole correction. Its k-mesh is 2×2 shifted for structures and 3×3 for energies, which are extrapolated from a Gaussian smearing of 0.2 eV. Each energy had a search for lower electronic states. rev-vdW-DF2's also tested for a magnet, and the other methods have spin only where it found one. Free molecules and solids were relaxed in rev-vdW-DF2 too, in cells and meshes of their own, and each method has one cutoff for them and the slab. Atoms count as bonded within 1.22 times the sum of their covalent radii plus 0.1 Å, and hollows of different stacking aren't told apart. Wavenumbers are with the slab held still, so by the reduced mass the stretch of a bond to one of its atoms is too low, by up to about half where that atom is much the lighter.", "search": "The learned potential PET-MAD relaxed 112 starts, which were made by docking it at random sites. It then tried 64 changes to the lowest. Another learned potential relaxed 144 more starts. DFT relaxed 3 of the proposed structures.", "known_errors": ["Against 9 binding energies of H, O and small molecules on Ru, Rh and Ir, derived from measurements, the mean absolute error was 0.33 eV (29% of the mean size) in rev-vdW-DF2, 0.49 (43%) in r²SCAN+rVV10, 0.33 (29%) in optB88-vdW and 0.29 (25%) in RPBE. In rev-vdW-DF2, all of them were too strong. RPBE's error is mostly that of NH₃ and two alkanes, which it binds too weakly or not at all. In rev-vdW-DF2, 7 differences between them of over 0.2 eV (0.61 on average) were 25% off, and 100% had the right sign. So rev-vdW-DF2 missed our pass mark (0.2 eV and 25%, with differences under 50% off and 85% right in sign). Trends between faces are barely tested. No measured case had a halogen, a precursor or a large ligand, or was on Mo or a compound.", "In all 26 whole reactions that were checked against tabulated enthalpies (of metal halides, carbonyls and RuO₄), all four methods put the way from the gaseous precursor to the film too far uphill, by a mean 1.6 to 1.9 eV a molecule (47% to 57% of the mean size). Their spread doesn't show this error, and how it's shared among the steps is unknown.", "A random 75 early fragments were searched again, about three times as hard and from another seed. In rev-vdW-DF2 that found a state over 0.1 eV lower (3% of a mean formation energy) in 6 of them, by at most 0.8 eV. The larger ones among them had had about 50 to 65 starts on PET-MAD, where later ones have 112."], "first_starts_that_became_something_else_on_PET-MAD": {"HfH(NH2)Br2*": 1}, "formation_energy_eV": {"reaction": "Hf(solid) + 2 HBr(g) + NH3(g) → Hf(NH3)Br2* + H2(g)", "rev-vdW-DF2": -5.28, "r²SCAN+rVV10": -5.9, "optB88-vdW": -5.59, "RPBE": -4.0, "range": "1.90 eV, 37% of their mean size (0.62 eV without RPBE)", "signs": "agree"}, "in_rev-vdW-DF2": {"bonded": "Hf to 4 Hf and 1 N; Br to 1 Hf (×2)", "bonds_to_the_slab_Å": {"Hf1–N(s)": [2.16], "Hf1–Hf(s)": [3.11, 3.17, 3.17, 3.2], "Br2–Hf(s)": [2.78], "Br3–Hf(s)": [2.78]}, "own_bonds_Å": {"Hf1–Br2": 2.66, "Hf1–Br3": 2.66, "Hf1–N4": 2.4, "N4–H5": 1.02, "N4–H6": 1.02, "N4–H7": 1.03}, "bader_charge_e": -0.3, "bader_charges_e": {"Hf1": 1.08, "Br2": -0.7, "Br3": -0.7, "N4": -1.09, "H5": 0.38, "H6": 0.38, "H7": 0.36}, "work_function_eV": {"clean": 2.87, "with_it": 2.43}, "d_band_centre_of_the_bonded_atoms_when_clean_eV": 1.44, "largest_move_of_a_slab_atom_Å": 0.13, "wavenumbers_cm-1": "23 45 45 51 58 91 111 119 140 161 176 191 298 474 557 1158 1586 1586 3306 3416 3451", "poses_and_their_eV_above_it_on_the_structures_mesh": [["Hf to 4 Hf and 1 N; Br to 1 Hf (×2)", 0.0], ["Hf to 4 Hf and 1 N; Br to 1 Hf (×2)", 0.46]], "structure_Å": "Hf1 0.00 0.00 2.14; Br2 -1.06 -2.37 2.72; Br3 1.25 2.27 2.72; N4 -0.52 0.26 4.46; H5 -1.37 -0.25 4.72; H6 -0.65 1.25 4.70; H7 0.24 -0.10 5.05; Hf(s) 1.08 2.03 -0.05; Hf(s) 2.11 -1.06 -0.02; Hf(s) -2.01 1.01 -0.01; Hf(s) -0.98 -2.08 -0.05; N(s) 0.05 -0.02 -0.02"}, "run_times": ["a search for a fragment's poses with the learned potential PET-MAD (87 atoms): 514 s on 16 vCPUs (Intel Xeon).", "relaxations with a learned potential, and not DFT (87 atoms): 25 s on one shared H100.", "rev-vdW-DF2 relaxation of a slab, 4 runs (80 to 87 atoms): 41 to 535 s each on 16 vCPUs (AMD EPYC, Intel Xeon).", "rev-vdW-DF2 single point on a slab, with a search for lower electronic states, 3 runs (80 to 87 atoms): 50 to 777 s each on 16 vCPUs (AMD EPYC, Intel Xeon).", "r²SCAN+rVV10 single point on a slab, with a search for lower electronic states, 2 runs (80 to 87 atoms): 185 to 232 s each on 16 vCPUs (AMD EPYC).", "optB88-vdW single point on a slab, with a search for lower electronic states, 2 runs (80 to 87 atoms): 68 to 96 s each on 16 vCPUs (AMD EPYC).", "RPBE single point on a slab, with a search for lower electronic states, 2 runs (80 to 87 atoms): 60 to 81 s each on 16 vCPUs (AMD EPYC).", "rev-vdW-DF2 force constants of an adsorbate by finite differences in the DFT code, 2 runs (87 atoms): 474 to 505 s each on 16 vCPUs (AMD EPYC)."]}